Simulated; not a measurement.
{"subject": "Diffusion of one Si adatom on diamond(111), with one H on each top C atom", "series": ["Adatoms on diamond(111), with one H on each top C atom, in which the adatom changes"], "substrate": "The cell has C₉₆H₃₂ and one adatom, in 10.06 × 10.06 Å at 120°, and is 22.3 Å high. The slab was cut from the bulk crystal, with 3 bilayers and an H-capped back. The lowest bilayer and its H are held. Its lattice constants are r²SCAN+rVV10's. The clean slab was relaxed in each semilocal method, also from one random shake, which found nothing lower by over 0.02 eV.", "method": {"r²SCAN+rVV10": "Plane-wave PAW in the DFT code, with a cutoff of 510 eV (the middle of a smooth one), 2 × 2 k-points centred on Γ, Gaussian smearing of 0.01 eV extrapolated to zero, and a dipole correction. Spin is collinear, with a free moment. Each site and saddle is converged to 0.03 eV/Å on DFT's own forces, and each saddle's DFT curvature along its path is negative or nearly zero, unless a doubt says otherwise. Forces had an SCF tolerance of 1e-6 eV an atom, which is looser than the default. Each energy had the default, and the program's search for lower electronic states.", "rev-vdW-DF2": "Converged in the same way in the same cell, with a cutoff of 510 eV. Its points began at r²SCAN+rVV10's, and it had no search of its own for other sites or paths.", "PBEsol": "Converged in the same way in the same cell, with a cutoff of 510 eV. Its points began at r²SCAN+rVV10's, and it had no search of its own for other sites or paths.", "HSE06+D3(BJ)": "Single points on r²SCAN+rVV10's structures, at 510 eV, with the search for lower electronic states. D3 has its published weights, under which its coefficients can jump along a path, so the barriers are HSE06's without it. Only each route's highest saddle was repeated.", "search": "The learned potential PET-MAD-S v1.6.0 and then PET-OMat-S v1.0.0, corrected to this case's 19 r²SCAN+rVV10 points, proposed the structures. From 6 unlike places it found 1 site and traced 1 path between sites. Exchange with the surface's atoms isn't covered. Every energy here is DFT's, but which sites a saddle joins, and the stability of each point in other directions, rest on that corrected potential. Two uncorrected potentials also relaxed starts on and between the surface's caps. DFT tried 4 proposals of theirs, which gave no site under the lowest until then. Routes that stop at a minimum beneath the surface weren't sought.", "left_out": "The energies have no zero-point or thermal part, and no spin–orbit coupling. The cell is neutral, and the surface has no defects but those named."}, "known_errors": ["Against 87 measured barriers on flat faces, mostly of metals, r²SCAN+rVV10's median error is 26% (0.08 eV), more often too high than too low, which misses our mark of 20%. Between cases that share an adatom or a substrate and differ by over 0.1 eV, it has the right order in 169 of 186 pairs, with a mean error of 47% of the mean difference. The measurements have errors too, and those of different laboratories sometimes differ severalfold. Only 9 of them aren't on metals (Ge(001), Si(001), TiO2(110), graphene), and there the median error is 31% (0.09 eV), or 26% in PBEsol.", "Against 26 measured adsorption energies of metal atoms, nearly all on metals, r²SCAN+rVV10's median error is 26% (0.53 eV; always guessing the measured median gives 15%), and it binds too strongly in 21. That misses our mark of 10%.", "A harder search from other starts, begun on another potential, was made for 19 random cases of this sort (4 slower ones, on the less symmetric faces above all, had not ended, and may do worse). It changed 1 of 18 barriers by over 0.03 eV (+0.12 eV), and 3 more had a value in only one of the searches. Rearranged structures are only met by chance, and it met one over 0.1 eV below the usual search's lowest in 4 of those cases. In one its lowest site was 0.1 eV (3%) lower.", "Thicker or wider slabs of this sort weren't tried with an adatom."], "meanings": "An adsorption energy is from the clean slab and the free atom, and is negative where the atom binds. A barrier for hopping is the highest saddle on the lowest route that was found from the adatom's lowest site to a copy of it, less that site's energy. A structure counts as rearranged, and not as a site, if an atom of the slab has left its place, or if the adatom lies over 2 Å below where it would touch the slab from above (by covalent radii). Hydrogen isn't counted in that height, and at a site the hydrogens may have turned, and one may have left its atom, by up to 4.2 Å.", "doubts": ["Some of these results are doubtful; see the notes after them."], "energies_eV": {"barrier for hopping, in the easiest direction": {"r²SCAN+rVV10": 0.096, "rev-vdW-DF2": 0.067, "PBEsol": 0.066, "HSE06": 0.065}, "adsorption energy at the search's lowest site, which is only metastable": {"r²SCAN+rVV10": -0.535, "rev-vdW-DF2": -0.505, "PBEsol": -0.527, "HSE06+D3(BJ)": -0.554}, "adsorption energy in a structure with a surface bond to H opened": {"r²SCAN+rVV10": -1.416, "rev-vdW-DF2": -1.496, "PBEsol": -1.622}}, "agreement_between_methods": ["The barrier for hopping spans 0.031 eV among these 4 methods, or 42% of their mean size.", "The adsorption energy spans 0.049 eV among these 4 methods, or 9% of their mean size.", "The adsorption energy in a structure with a surface bond to H opened spans 0.206 eV among these 3 methods, or 14% of their mean size.", "They agree on the sign of each energy that more than one of them gives."], "rates_per_second": {"about": "At 25, 100, 250 and 400 °C, for crossing one copy of that saddle from the site that its barrier counts from, by transition-state theory with no tunnelling or recrossing. The prefactors haven't been checked against measurements, and an error of 0.1 eV in a barrier changes a rate 49-fold at 25 °C and 5.6-fold at 400 °C.", "hopping, in the easiest direction": {"prefactor": "6.2e12, 7.8e12, 1.1e13, 1.4e13 (assumed to be kT/h, so these rates may be tenfold off or more)", "note": "The barrier is under 3 kT from 25 °C in rev-vdW-DF2, PBEsol and HSE06, and from 100 °C in r²SCAN+rVV10. The motion is then no longer by separate hops, and the rate is only a scale.", "r²SCAN+rVV10": "1.5e11, 3.9e11, 1.3e12, 2.7e12", "rev-vdW-DF2": "4.6e11, 9.7e11, 2.5e12, 4.4e12", "PBEsol": "4.8e11, 1.0e12, 2.5e12, 4.5e12", "HSE06": "4.9e11, 1.0e12, 2.6e12, 4.6e12", "fastest_over_slowest": "3.3, 2.6, 2, 1.7"}}, "routes_in_r²SCAN+rVV10": {"barrier for hopping, in the easiest direction": "Routes of this height span the whole plane. On the corrected potential one of them has 1 move, of 2.5 Å, and advances by (1.3, 2.2) Å."}, "sites_and_saddles_in_r²SCAN+rVV10": {"lowest site": {"nearest_neighbours_A": "1 H at 1.96", "height_over_the_clean_slab's_outermost_atom_A": 1.97, "most_displaced_atom_of_the_slab": "C, by 0.04 Å", "adatom's_Bader_charge_e": -0.05, "adatom's_Hirshfeld_moment_muB": 1.74, "cell's_moment_muB": 2.0, "highest_filled_and_lowest_empty_level_at_the_sampled_k_points_from_the_vacuum_eV": {"r²SCAN+rVV10": [-4.45, -3.29], "HSE06+D3(BJ)": [-4.81, -2.98]}, "atoms_around_the_adatom_A": "Si 0.00 0.00 0.00; H 0.00 0.00 -1.96; C 0.00 0.00 -3.11; H -1.25 -2.17 -1.97; H -2.51 0.00 -1.97; H 1.26 -2.17 -1.97; H -1.25 2.18 -1.97; H 1.26 2.18 -1.97; H 2.52 0.00 -1.97; C 0.00 -1.45 -3.56; C -1.26 0.73 -3.56; C 1.27 0.73 -3.56; C -1.25 -2.18 -3.07; C -2.51 0.00 -3.07; C 1.26 -2.18 -3.07; C -1.25 2.18 -3.07; C 1.26 2.18 -3.07; C 2.52 0.00 -3.07"}, "saddle of the hop": {"energy_over_the_lowest_site_eV": 0.096, "nearest_neighbours_A": "1 H at 2.38, 1 H at 2.44, 1 H at 2.77, 1 H at 3.20, 1 C at 3.39, 1 C at 3.43, 1 C at 3.67", "height_over_the_clean_slab's_outermost_atom_A": 2.04, "most_displaced_atom_of_the_slab": "C, by 0.01 Å", "adatom's_Bader_charge_e": -0.05, "adatom's_Hirshfeld_moment_muB": 1.75, "cell's_moment_muB": 2.0, "highest_filled_and_lowest_empty_level_at_the_sampled_k_points_from_the_vacuum_eV": {"r²SCAN+rVV10": [-4.31, -3.48], "HSE06+D3(BJ)": [-4.66, -3.19]}, "adatom's_rough_share_of_the_motion_along_the_path": 0.99, "atoms_around_the_adatom_A": "Si 0.00 0.00 0.00; H 0.34 -1.18 -2.03; H -0.91 0.99 -2.04; H 1.60 0.99 -2.04; H -2.17 -1.18 -2.04; C 0.34 -1.18 -3.16; C -0.91 0.99 -3.16; C 1.60 0.99 -3.15; H 2.86 -1.19 -2.04; H 0.34 3.16 -2.04; C -0.92 -0.46 -3.63; C 1.60 -0.46 -3.63; C -2.17 -1.19 -3.14; C 0.34 1.72 -3.63; H -0.92 -3.36 -2.04; H -3.43 0.99 -2.04"}, "structure with a surface bond to H opened": {"found": "Apart from the search, by a relaxation that began with the atom inside such a bond. Here one C–H bond has gone from 1.10 to 2.71 Å, with that H 1.52 Å from the adatom. Any other method relaxed this structure.", "nearest_neighbours_A": "1 H at 1.52, 1 C at 1.97", "height_over_the_clean_slab's_outermost_atom_A": 0.92, "most_displaced_atom_of_the_slab": "H, by 1.88 Å, with its neighbours 1 Si at 1.52 Å", "adatom's_Hirshfeld_moment_muB": 0.0, "atoms_around_the_adatom_A": "Si 0.00 0.00 0.00; H 1.27 0.72 0.40; C 0.12 0.07 -1.97; H -2.43 0.06 -0.93; H -1.16 -2.14 -0.93; H -1.14 2.25 -0.92; H 1.38 -2.12 -0.92; H 1.39 2.27 -0.93; H 2.66 0.06 -0.93; C -1.14 0.79 -2.50; C 0.11 -1.39 -2.50; C 1.38 0.79 -2.50; C -2.41 0.06 -2.03; C -1.15 -2.12 -2.03; C -1.14 2.24 -2.03; C 1.37 -2.11 -2.03; C 1.38 2.25 -2.03; C 2.64 0.06 -2.03; C -2.40 -1.39 -2.52; C 0.12 2.97 -2.52; C 2.63 -1.39 -2.52"}}, "clean_surface": {"band_edges_on_a_Γ_centred_3x3_mesh_from_the_vacuum_eV": {"r²SCAN+rVV10": [-3.81, -0.71], "HSE06+D3(BJ)": [-4.24, -0.72]}, "the_same_at_the_k_points_of_the_adatom's_runs,_which_can_miss_the_edges": {"r²SCAN+rVV10": [-3.81, -0.7], "HSE06+D3(BJ)": [-4.24, -0.72]}}, "free_atom": {"moment_muB": {"r²SCAN+rVV10": 2.0, "rev-vdW-DF2": 2.0, "PBEsol": 2.0, "HSE06+D3(BJ)": 2.0}}, "notes_on_the_results": {"doubts": ["The search's lowest site opens no bond of the surface's caps. A separate start, with the atom inside one of the surface's bonds to H, ended with one C–H bond open, 0.88 eV lower in r²SCAN+rVV10. So any barriers are those of a metastable adatom, and the barrier to that reaction wasn't calculated."]}, "run_times": ["r²SCAN+rVV10 relaxation of a clean slab (128 atoms): 45 s on 16 vCPUs (AMD EPYC).", "search for sites and paths on the learned potential PET-MAD-S v1.6.0 (129 atoms): 101 s on 16 vCPUs (AMD EPYC).", "r²SCAN+rVV10 single points that steer the search in the DFT code, 10 runs (129 atoms): 53 to 303 s each on 16 vCPUs (AMD EPYC, AMD EPYC 9755, Intel Xeon, Intel Xeon 6975P-C).", "search for sites and paths on the learned potential PET-OMat-S v1.0.0, corrected to the DFT points so far, 3 runs (129 atoms): 146 to 230 s each on 16 vCPUs (AMD EPYC, Intel Xeon).", "r²SCAN+rVV10 points that settle a minimum, and its search for lower states, in the DFT code, 5 runs (129 atoms): 265 to 959 s each on 16 vCPUs (AMD EPYC, Intel Xeon).", "r²SCAN+rVV10 points that settle a saddle, and its search for lower states, in the DFT code (129 atoms): 473 s on 16 vCPUs (AMD EPYC).", "search for sites between the caps, on the learned potential PET-MAD-S v1.6.0 (129 atoms): 78 s on 16 vCPUs (AMD EPYC).", "search for sites between the caps, on the learned potential PET-OMat-S v1.0.0 (129 atoms): 70 s on 16 vCPUs (Intel Xeon).", "r²SCAN+rVV10 single point of a clean slab, with the search for lower states, in the DFT code (128 atoms): 45 s on 16 vCPUs (AMD EPYC).", "r²SCAN+rVV10 states of a free atom in the DFT code (1 atoms): 153 s on 8 vCPUs (AMD EPYC).", "r²SCAN+rVV10 single point of a clean slab, for its band edges, in the DFT code (128 atoms): 9 s on one H200.", "r²SCAN+rVV10 points that settle a minimum, and its search for lower states, in the DFT code (129 atoms): 70 s on one H100.", "rev-vdW-DF2 relaxation of a clean slab, 2 runs (128 atoms): 20 to 63 s each on 16 vCPUs (AMD EPYC).", "rev-vdW-DF2 points that settle a minimum, and its search for lower states, in the DFT code (129 atoms): 32 s on one H100.", "PBEsol relaxation of a clean slab, 2 runs (128 atoms): 10 to 36 s each on 16 vCPUs (AMD EPYC).", "PBEsol points that settle a minimum, and its search for lower states, in the DFT code (129 atoms): 30 s on one H100.", "r²SCAN+rVV10 single points for the adatom's vibrations in the DFT code, 2 runs (129 atoms): 147 to 179 s each on 16 vCPUs (AMD EPYC, Intel Xeon).", "rev-vdW-DF2 single point of a clean slab, with the search for lower states, in the DFT code (128 atoms): 54 s on 16 vCPUs (AMD EPYC).", "rev-vdW-DF2 states of a free atom in the DFT code (1 atoms): 146 s on 8 vCPUs (AMD EPYC).", "rev-vdW-DF2 points that settle a minimum, and its search for lower states, in the DFT code (129 atoms): 278 s on 16 vCPUs (Intel Xeon).", "rev-vdW-DF2 points that settle a saddle, and its search for lower states, in the DFT code (129 atoms): 641 s on 16 vCPUs (Intel Xeon).", "PBEsol single point of a clean slab, with the search for lower states, in the DFT code (128 atoms): 37 s on 16 vCPUs (AMD EPYC).", "PBEsol states of a free atom in the DFT code (1 atoms): 57 s on 8 vCPUs (AMD EPYC).", "PBEsol points that settle a minimum, and its search for lower states, in the DFT code (129 atoms): 125 s on 16 vCPUs (AMD EPYC).", "PBEsol points that settle a saddle, and its search for lower states, in the DFT code (129 atoms): 315 s on 16 vCPUs (AMD EPYC).", "HSE06+D3(BJ) single point of a clean slab, with the search for lower states, in the DFT code (128 atoms): 29 s on one H200.", "HSE06+D3(BJ) states of a free atom in the DFT code (1 atoms): 137 s on 8 vCPUs (AMD EPYC).", "HSE06+D3(BJ) single point of a clean slab, for its band edges, in the DFT code (128 atoms): 12 s on one H200.", "HSE06+D3(BJ) single points, with the search for lower states, in the DFT code (129 atoms): 1,275 s on 32 vCPUs (AMD EPYC 9755)."]}